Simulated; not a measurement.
{"formula": "CaFeIrP2", "space_group": "I-4m2", "property": "magnetocrystalline anisotropy and orbital moments", "method": {"name": "r²SCAN with spin–orbit coupling, in the projected form, by second variation, summed by tetrahedra", "program": "dft", "known_error": "On 20 ferromagnetic metals in our tests, given their measured structures and orders, it had the measured easy direction for 16 and the anisotropy constant within a factor of two for 10, but another order can reverse its sign. r²SCAN has no unique form for spins that can tilt. On 60 random magnets with small cells, in the DFT code but with smearing, older PAW data and coarser k-meshes, the spin–orbit part in its multicollinear form, which we trust less, differed from the projected form's by a median of 21%, and had the other sign for 6. In the projected form, second variation came within 10% of self-consistent runs for 56 of the 58 of those that had both."}, "notes": ["With so heavy an element, second variation can be a third off a self-consistent result.", "The anisotropy is for 0 K, and includes the dipolar energy. We haven't tested the orbital moments against measurements.", "The remaining notes are on the crystal's structure and ground state.", "r²SCAN puts the magnetic metals Cr, Fe and Co too low in energy beside many of their compounds, so one that has been made can seem unstable, most of all where that element is among its competing phases.", "r²SCAN can give a metal moments that are too large, or that the real one lacks, and can choose the wrong order."], "structure": {"cell": {"a": 4.014, "c": 9.74}, "sites": [["Ca", "2a", 0, 0, 0], ["Fe", "2c", 0, 0.5, 0.25], ["Ir", "2d", 0, 0.5, 0.75], ["P", "4e", 0, 0, 0.3695]], "relaxed_in": "r²SCAN", "starting_structure": "a calculated one from the Alexandria database"}, "values": {"anisotropy_constant_MJ_per_m3": 1.86, "anisotropy_energy_meV_per_magnetic_atom": 0.91, "easy_axis": "c", "hard_axis": "[110]", "direction_is_clear_of_the_k_point_error": true, "orbital_moments_μB": {"spins along c": {"Fe": -0.014}, "spins along [1 −1 0]": {"Fe": 0.041}}}, "ground_state": {"method": "r²SCAN", "program": "dft", "energy_above_hull_meV_per_atom": 81, "magnetic_order": "antiferromagnetic"}, "notes_on_the_results": {"notes": ["In the calculated order, spins are opposed in all of the Fe–Fe pairs at 4.01 Å and in half at 5.64 Å. The real crystal's pattern can be another.", "Spin–orbit coupling is added to the collinear state by second variation. In r²SCAN the spin moments within atomic spheres are Fe ±2.13 μB.", "The easiest direction is c. Spins along [1 −1 0] cost 0.91 meV per magnetic atom more, and along [110], the hardest, 3.10. The barrier between the first two is K = 1.86 MJ/m³, to within about 0.18 from the k-points and how they are summed. The order has less symmetry than the crystal, and this is for the domain whose spins are reversed by the shortest step along [1 −1 1] and kept by that along [111].", "In meV per magnetic atom, the energy along [1 −1 0] less that along c is made of +1.00 from spin–orbit coupling in second variation with smearing, −0.10 from removing the smearing and +0.01 from the dipolar fields between the atoms (without a sample's shape). Half the change in each element's spin–orbit energy is Ca −0.01, Fe −0.73, Ir +1.89, P −0.02. That splits what two elements cause together equally between them, and would add up to the first part if second order were exact.", "Orbital moments are means over a site's atoms, projected on orthogonalised (Löwdin) atomic orbitals, in second variation, and positive where parallel to the atom's spin.", "The dipolar part is summed over the spin density of the run without spin–orbit coupling. It leaves out each atom's field on itself, taking an atom to be all the points that lie nearest to it.", "In its projected form, r²SCAN sees the spin density only along the direction that is being tested, so a tilt of the spins away from that direction has no exchange field.", "The finest k-mesh has 6,912 points. The directions' energies are summed on it by tetrahedra, which have no smearing but converge more slowly with the k-mesh. The density, the spin and orbital moments and the elements' shares have a Gaussian smearing of 0.1 eV. The PAW data and the cutoff, of 627 eV, are the defaults of the DFT code."]}, "run_times": {"this_property": ["r²SCAN single point (10 atoms, 256 k-points, spin-polarised): 26 s on 4 vCPUs (Intel Xeon).", "NumPy and SciPy, dipolar sum over the spin density: 4 s on 4 vCPUs (Intel Xeon).", "r²SCAN single point with force-theorem magnetic anisotropy, continued from the converged state, 3 runs (10 atoms, 256 k-points, spin-polarised): from 2.4 min to 23 min (6,912-point k-mesh for the non-self-consistent bands) on 4 vCPUs (Intel Xeon), summing to 33 min.", "Together these used 2.2 vCPU-hours."]}}